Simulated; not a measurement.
{"molecule": "IrCl2Br", "what": "How bromodichloroiridium ionises, takes up an electron and breaks into ions, in the gas", "formula": "BrCl2Ir", "about": "Each species is calculated as one molecule in vacuum, in its lowest form found. Molecules are chosen to fill series, and some have never been made.", "series": ["The ions of MCl2Br, in the gas", "The ions of IrCl2X, in the gas", "The ions of IrClₙBr, in the gas", "The ions of IrCl₃₋ₙBrₙ, in the gas", "The ions of IrCl2Brₙ, in the gas", "Ions by the loss of Cl from MCl2Br, in the gas", "Ions by the loss of Cl from IrCl2X, in the gas", "Ions by the loss of Cl from IrClₙBr, in the gas", "Ions by the loss of Cl from IrCl₃₋ₙBrₙ, in the gas", "Ions by the loss of Cl from IrCl2Brₙ, in the gas", "Ions by the loss of Br from MCl2Br, in the gas", "Ions by the loss of X from IrCl2X, in the gas", "Ions by the loss of Br from IrClₙBr, in the gas", "Ions by the loss of Br from IrCl₃₋ₙBrₙ, in the gas"], "method": {"program": "PySCF 2.15.1, with density fitting. Our own code converges most of its orbitals, by direct minimisation, moves the atoms, and does some of its sums in a faster order.", "structures": "Relaxed in ωB97X-D3(BJ) and def2-TZVP (def2-SVP on C and H past 12 atoms), with core potentials beyond Kr, and with diffuse s and p functions for an anion. Differences of its forces gave the harmonic vibrations. Hirshfeld's charges and spins rest on spherical, spin-restricted Hartree–Fock atoms in their ground configurations, with fractional fillings.", "search": "A neutral's shapes, conformers and spins were searched with the learned potential OrbMol-v2, and then with DFT. Each ion was relaxed in its likely spins, first in def2-SVP, from the neutral's structure, from forms that the potential proposed and, with up to 8 atoms, from stretched and bent ones. It's the lowest form that any start reached, even if its bonds changed. Other isomers weren't searched for, and may lie lower.", "energies": "Differences of single points on those structures, with all electrons and scalar relativity (X2C), in x2c-TZVPPall with diffuse s, p and d functions (on H, x2c-TZVPall with a diffuse s). Each electronic state is the lowest found in ωB97X-D3(BJ), and the other methods start from it. Open shells are unrestricted, and so is a singlet where that was found to lower it. The main method is ωB97M-V, whose VV10 term is added after convergence, and B2GP-PLYP is a double hybrid. Each species has the spin that is lowest in ωB97M-V, unless all three other functionals put another lower. PBE0, and r²SCAN more so, tend to spread a hole or an extra electron too widely, which makes such ions too stable. An anion counts only if it holds its electron, in ωB97M-V and at its own structure, since the energy of one that doesn't depends on the basis.", "CCSD(T)": "On BHandHLYP's determinant of the same state, in x2c-QZVPPall with diffuse s to f functions (on H, x2c-TZVPPall with diffuse s and p). The empty orbitals are cut to the natural ones with fillings over about 10⁻⁴, and MP2 adds the rest. The valence is correlated, with the outer core of groups 1 to 12 and the filled d shell of groups 13 and 14. It isn't extrapolated to a complete basis.", "shared_terms": "Every method's value includes the same spin–orbit shift, from two-component X2C with Boettger's screening, in a split-valence basis, with 30% exact and 70% non-collinear Slater exchange, whose spin part is scaled where a transition metal's spin would otherwise change. In tests that scaling itself lowered a state by up to 0.14 eV (2% of an ionisation energy), and which states had it isn't recorded. The shift can also miss much of a degenerate level's lowering, which matters most in small radicals of heavy metals. Adiabatic values and thresholds are for 0 K, with the same unscaled zero-point energies. Vertical ones have none. An affinity is positive where the anion lies below the neutral.", "neutrals_whose_search_was_refined_in_PBE0-D3(BJ)_in_dft": ["IrCl2"]}, "checks_against_measurements": ["On 24 measured vertical ionisation energies of transition metals' compounds (d⁰ and d¹⁰ halides and oxides, metallocenes and two carbonyls), ωB97M-V is off by a mean of 0.22 eV (2.3%), which passes the limit of 5% that was set beforehand, as do its trends. It had no case like this one, so this counts as unchecked.", "On 23 measured adiabatic ionisation energies of transition metals' compounds (small oxides, carbonyls, Cp compounds and three monofluorides), ωB97M-V is off by a mean of 0.22 eV (2.9%), which passes the limit of 5% that was set beforehand, as do its trends. It had no case like this one, so this counts as unchecked.", "On 36 measured adiabatic electron affinities of transition metals' compounds (mostly oxides and carbonyls, with only two halides), ωB97M-V is off by a mean of 0.20 eV (9.8%), which passes the limit of 12% that was set beforehand, as do its trends. It had no case like this one, so this counts as unchecked.", "On 14 measured vertical detachment energies (two thirds of them of metal halides' closed-shell anions), ωB97M-V is off by a mean of 0.13 eV (2.7%), but that is too few to judge. It gave no value for 1 more. Its mean signed error is -2.0%, and its largest is 0.22 eV. Its differences between related molecules are 17% off, and 5 of the 5 that are clearly not zero have the right sign. The other methods' mean errors are PBE0-D3(BJ) 11.1% on 14, r²SCAN-D4 15.0% on 14, B2GP-PLYP-D3(BJ) 5.4% on 14, CCSD(T) 1.2% on 14.", "On 16 measured thresholds of dissociative ionisation (of halomethanes, three hydrides and three carbonyls), ωB97M-V is off by a mean of 0.25 eV (2.1%), which passes the limit of 3% that was set beforehand, as do its trends. It had no case like this one, so this counts as unchecked.", "Vertical affinities and the other thresholds have no check of their own."], "check_of_the_search": "120 of these molecules, of up to 25 atoms, were drawn at random and calculated again from other starts, with twice the search. Of 63 main-group ones, 59 kept their ionisation energies and adiabatic affinity within 0.05 eV (about 0.5% of an ionisation energy), and in 1 a value changed by over 0.2 eV or only one search found the ion. Of 57 with a transition metal, 54 kept their ionisation energies and adiabatic affinity within 0.05 eV (about 0.5% of an ionisation energy), and in none a value changed by over 0.2 eV or only one search found the ion.", "check_in_a_second_code": "Psi4 1.11 repeated ωB97M-V's single points for 56 small molecules drawn at random, from its own first guess and with no search for the electronic state. Of 99 adiabatic ionisation energies and affinities, 88 agree within 0.02 eV (about 0.2% of an ionisation energy, or 1% of an affinity), and 9 differ by over 0.1 eV. In 8 of those Psi4's total energies are the higher, as they would be if it stopped in a higher state. The median difference is 0.3 meV. ", "doubts": ["Some of these results are doubtful; see the notes after them."], "ionisation": {"vertical_ionisation_energy": {"eV": {"ωB97M-V": 9.68, "PBE0-D3(BJ)": 9.43, "r²SCAN-D4": 9.2, "B2GP-PLYP-D3(BJ)": 9.37, "CCSD(T)": 9.53}, "agreement": "They agree on its sign, and span 0.48 eV (5% of ωB97M-V's).", "of_which_eV": {"spin–orbit": 0.1}}, "adiabatic_ionisation_energy": {"eV": {"ωB97M-V": 9.59, "PBE0-D3(BJ)": 9.34, "r²SCAN-D4": 9.13, "B2GP-PLYP-D3(BJ)": 9.28, "CCSD(T)": 9.48}, "agreement": "They agree on its sign, and span 0.46 eV (5% of ωB97M-V's).", "of_which_eV": {"zero-point": 0.01, "spin–orbit": 0.1}}, "the_ion's_relaxation_from_the_neutral's_structure_in_ωB97M-V_eV": -0.1, "the_orbital_that_is_emptied_in_ωB97M-V": {"percent_on": {"Ir 5d": 62, "Br 4p": 33, "Cl 3p": 5}, "rms_radius_Å": 1.7, "without_that_electron_it_is_a": "quartet"}}, "attachment": {"vertical_electron_affinity": {"eV": {"ωB97M-V": 3.3, "PBE0-D3(BJ)": 3.08, "r²SCAN-D4": 2.91, "B2GP-PLYP-D3(BJ)": 3.13, "CCSD(T)": 3.21}, "agreement": "They agree on its sign, and span 0.39 eV (12% of ωB97M-V's).", "of_which_eV": {"spin–orbit": 0.08}}, "adiabatic_electron_affinity": {"eV": {"ωB97M-V": 3.54, "PBE0-D3(BJ)": 3.25, "r²SCAN-D4": 3.09, "B2GP-PLYP-D3(BJ)": 3.33, "CCSD(T)": 3.43}, "agreement": "They agree on its sign, and span 0.45 eV (13% of ωB97M-V's).", "of_which_eV": {"zero-point": 0.01, "spin–orbit": 0.02}}, "anion's_vertical_detachment_energy": {"eV": {"ωB97M-V": 3.67, "PBE0-D3(BJ)": 3.43, "r²SCAN-D4": 3.24, "B2GP-PLYP-D3(BJ)": 3.56, "CCSD(T)": 3.56}, "agreement": "They agree on its sign, and span 0.43 eV (12% of ωB97M-V's).", "of_which_eV": {"spin–orbit": -0.1}}, "the_ion's_relaxation_from_the_neutral's_structure_in_ωB97M-V_eV": -0.29, "the_extra_electron's_orbital_in_the_relaxed_anion_in_ωB97M-V": {"percent_on": {"Ir 5d": 69, "Cl 3p": 19, "Br 4p": 11}, "rms_radius_Å": 1.7, "without_that_electron_it_is_a": "triplet"}}, "breaking": {"a_threshold_is": "The least energy that an electron has to bring, for two parts at rest in their lowest forms. An ion can appear later than that, since no barrier or rate of breaking is calculated, and attachment happens only at the molecule's resonances, which aren't calculated either. A negative threshold means that the step gives out energy. To break a bond into neutrals or an ion pair, an electron usually has to excite the molecule first, which can take several eV more than the energy given. Only the breaks that are listed were calculated, and another, such as one within a ligand or the loss of H2 or HX, may need less.", "breaks": [{"parts": [{"species": "IrClBr", "name": "bromochloroiridium", "spins": {"IrClBr": "quartet", "IrClBr⁺": "quintet", "IrClBr⁻": "triplet"}, "in_ωB97M-V_eV": {"adiabatic ionisation energy": 9.91, "adiabatic electron affinity": 3.11}}, {"species": "Cl", "name": "chlorine atom", "spins": {"Cl": "doublet", "Cl⁺": "triplet", "Cl⁻": "singlet"}, "in_ωB97M-V_eV": {"adiabatic ionisation energy": 12.99, "adiabatic electron affinity": 3.59}}], "thresholds": [{"bond dissociation energy at 0 K": "IrCl2Br → IrClBr + Cl", "eV": {"ωB97M-V": 2.41, "PBE0-D3(BJ)": 2.63, "r²SCAN-D4": 2.78, "B2GP-PLYP-D3(BJ)": 2.59, "CCSD(T)": 2.48}, "agreement": "They agree on its sign, and span 0.37 eV (15% of ωB97M-V's).", "of_which_eV": {"zero-point": -0.04, "spin–orbit": -0.11}}, {"dissociative ionisation": "e⁻ + IrCl2Br → IrClBr⁺ + Cl + 2 e⁻", "eV": {"ωB97M-V": 12.32, "PBE0-D3(BJ)": 12.22, "r²SCAN-D4": 12.32, "B2GP-PLYP-D3(BJ)": 12.27, "CCSD(T)": 12.28}, "agreement": "They agree on its sign, and span 0.10 eV (1% of ωB97M-V's).", "of_which_eV": {"zero-point": -0.04, "spin–orbit": -0.12}, "dissociation_energy_of_IrCl2Br⁺_into_these_in_ωB97M-V_eV": 2.73}, {"dissociative ionisation": "e⁻ + IrCl2Br → IrClBr + Cl⁺ + 2 e⁻", "eV": {"ωB97M-V": 15.4, "PBE0-D3(BJ)": 15.6, "r²SCAN-D4": 15.81, "B2GP-PLYP-D3(BJ)": 15.48, "CCSD(T)": 15.38}, "agreement": "They agree on its sign, and span 0.43 eV (3% of ωB97M-V's).", "of_which_eV": {"zero-point": -0.04, "spin–orbit": -0.08}, "dissociation_energy_of_IrCl2Br⁺_into_these_in_ωB97M-V_eV": 5.8}, {"dissociative attachment": "e⁻ + IrCl2Br → IrClBr⁻ + Cl", "eV": {"ωB97M-V": -0.7, "PBE0-D3(BJ)": -0.36, "r²SCAN-D4": -0.14, "B2GP-PLYP-D3(BJ)": -0.52, "CCSD(T)": -0.64}, "agreement": "They agree on its sign, and span 0.56 eV (80% of ωB97M-V's).", "of_which_eV": {"zero-point": -0.04, "spin–orbit": -0.15}, "dissociation_energy_of_IrCl2Br⁻_into_these_in_ωB97M-V_eV": 2.84}, {"dissociative attachment": "e⁻ + IrCl2Br → IrClBr + Cl⁻", "eV": {"ωB97M-V": -1.18, "PBE0-D3(BJ)": -0.89, "r²SCAN-D4": -0.79, "B2GP-PLYP-D3(BJ)": -0.92, "CCSD(T)": -1.04}, "agreement": "They agree on its sign, and span 0.39 eV (33% of ωB97M-V's).", "of_which_eV": {"zero-point": -0.04, "spin–orbit": -0.07}, "dissociation_energy_of_IrCl2Br⁻_into_these_in_ωB97M-V_eV": 2.36}, {"ion pair": "e⁻ + IrCl2Br → IrClBr⁺ + Cl⁻ + e⁻", "eV": {"ωB97M-V": 8.73, "PBE0-D3(BJ)": 8.7, "r²SCAN-D4": 8.75, "B2GP-PLYP-D3(BJ)": 8.76, "CCSD(T)": 8.75}, "agreement": "They agree on its sign, and span 0.06 eV (1% of ωB97M-V's).", "of_which_eV": {"zero-point": -0.04, "spin–orbit": -0.08}}]}, {"parts": [{"species": "IrCl2", "name": "iridium dichloride", "spins": {"IrCl2": "quartet", "IrCl2⁺": "quintet", "IrCl2⁻": "triplet"}, "in_ωB97M-V_eV": {"adiabatic ionisation energy": 10.08, "adiabatic electron affinity": 3.04}}, {"species": "Br", "name": "bromine atom", "spins": {"Br": "doublet", "Br⁺": "triplet", "Br⁻": "singlet"}, "in_ωB97M-V_eV": {"adiabatic ionisation energy": 11.71, "adiabatic electron affinity": 3.23}}], "thresholds": [{"bond dissociation energy at 0 K": "IrCl2Br → IrCl2 + Br", "eV": {"ωB97M-V": 1.81, "PBE0-D3(BJ)": 2.13, "r²SCAN-D4": 2.29, "B2GP-PLYP-D3(BJ)": 2.11, "CCSD(T)": 1.97}, "agreement": "They agree on its sign, and span 0.48 eV (27% of ωB97M-V's).", "of_which_eV": {"zero-point": -0.03, "spin–orbit": -0.22}}, {"dissociative ionisation": "e⁻ + IrCl2Br → IrCl2⁺ + Br + 2 e⁻", "eV": {"ωB97M-V": 11.88, "PBE0-D3(BJ)": 11.9, "r²SCAN-D4": 12.01, "B2GP-PLYP-D3(BJ)": 11.99, "CCSD(T)": 11.94}, "agreement": "They agree on its sign, and span 0.13 eV (1% of ωB97M-V's).", "of_which_eV": {"zero-point": -0.03, "spin–orbit": -0.23}, "dissociation_energy_of_IrCl2Br⁺_into_these_in_ωB97M-V_eV": 2.29}, {"dissociative ionisation": "e⁻ + IrCl2Br → IrCl2 + Br⁺ + 2 e⁻", "eV": {"ωB97M-V": 13.52, "PBE0-D3(BJ)": 13.88, "r²SCAN-D4": 14.1, "B2GP-PLYP-D3(BJ)": 13.78, "CCSD(T)": 13.64}, "agreement": "They agree on its sign, and span 0.58 eV (4% of ωB97M-V's).", "of_which_eV": {"zero-point": -0.03, "spin–orbit": -0.27}, "dissociation_energy_of_IrCl2Br⁺_into_these_in_ωB97M-V_eV": 3.92}, {"dissociative attachment": "e⁻ + IrCl2Br → IrCl2⁻ + Br", "eV": {"ωB97M-V": -1.23, "PBE0-D3(BJ)": -0.81, "r²SCAN-D4": -0.59, "B2GP-PLYP-D3(BJ)": -0.96, "CCSD(T)": -1.1}, "agreement": "They agree on its sign, and span 0.64 eV (52% of ωB97M-V's).", "of_which_eV": {"zero-point": -0.04, "spin–orbit": -0.22}, "dissociation_energy_of_IrCl2Br⁻_into_these_in_ωB97M-V_eV": 2.3}, {"dissociative attachment": "e⁻ + IrCl2Br → IrCl2 + Br⁻", "eV": {"ωB97M-V": -1.42, "PBE0-D3(BJ)": -1.13, "r²SCAN-D4": -1.04, "B2GP-PLYP-D3(BJ)": -1.13, "CCSD(T)": -1.29}, "agreement": "They agree on its sign, and span 0.38 eV (27% of ωB97M-V's).", "of_which_eV": {"zero-point": -0.03, "spin–orbit": -0.06}, "dissociation_energy_of_IrCl2Br⁻_into_these_in_ωB97M-V_eV": 2.11}, {"ion pair": "e⁻ + IrCl2Br → IrCl2⁺ + Br⁻ + e⁻", "eV": {"ωB97M-V": 8.65, "PBE0-D3(BJ)": 8.64, "r²SCAN-D4": 8.68, "B2GP-PLYP-D3(BJ)": 8.76, "CCSD(T)": 8.68}, "agreement": "They agree on its sign, and span 0.12 eV (1% of ωB97M-V's).", "of_which_eV": {"zero-point": -0.03, "spin–orbit": -0.08}}]}], "notes": ["In ωB97M-V the lowest dissociative ionisation here is e⁻ + IrCl2Br → IrCl2⁺ + Br + 2 e⁻, at 11.88 eV. It's the lowest in the other methods too.", "In ωB97M-V the lowest dissociative attachment here is e⁻ + IrCl2Br → IrCl2 + Br⁻, at -1.42 eV. It's the lowest in the other methods too."]}, "structures": [{"species": "IrCl2Br", "spin": "triplet", "⟨S²⟩_in_ωB97M-V": 2.02, "spins_relaxed": ["singlet", "triplet", "quintet"], "electronic_energies_of_other_low_spins_over_this_one_eV": {"singlet": {"ωB97M-V": 0.27, "PBE0-D3(BJ)": 0.32, "r²SCAN-D4": 0.37, "B2GP-PLYP-D3(BJ)": 0.24}, "quintet": {"ωB97M-V": 0.43, "PBE0-D3(BJ)": 0.42, "r²SCAN-D4": 0.38, "B2GP-PLYP-D3(BJ)": 0.52}}, "starts_relaxed": {"by the learned potential": 54, "by DFT": 16}, "in_ωB97X-D3(BJ)": {"parts": [{"part": "Ir", "count": 1, "Hirshfeld_charge_e": 0.24, "Hirshfeld_spin": 1.36}, {"part": "Cl", "count": 2, "distances_Å": {"Ir–Cl": 2.182}, "Hirshfeld_charge_e": -0.1, "Hirshfeld_spin": 0.26}, {"part": "Br", "count": 1, "distances_Å": {"Ir–Br": 2.311}, "Hirshfeld_charge_e": -0.05, "Hirshfeld_spin": 0.13}], "angles_degrees": {"Br–Ir–Cl": [103], "Cl–Ir–Cl": [155]}, "zero_point_energy_eV": 0.089, "harmonic_wavenumbers_cm⁻¹": "84 100 114 294 412 424", "atoms_Å": "Ir 0.000 0.000 0.000; Cl 2.026 -0.381 0.716; Cl -1.836 1.159 -0.210; Br -0.457 -1.894 -1.243"}}, {"species": "IrCl2Br⁺", "spin": "quartet", "⟨S²⟩_in_ωB97M-V": 3.77, "spins_relaxed": ["doublet", "quartet", "sextet"], "electronic_energies_of_other_low_spins_over_this_one_eV": {"doublet": {"ωB97M-V": 0.01, "PBE0-D3(BJ)": 0.04, "r²SCAN-D4": 0.06, "B2GP-PLYP-D3(BJ)": -0.04}}, "starts_relaxed": {"by the learned potential": 44, "by DFT": 17}, "in_ωB97X-D3(BJ)": {"parts": [{"part": "Ir", "count": 1, "Hirshfeld_charge_e": 0.48, "Hirshfeld_spin": 1.73}, {"part": "Cl", "count": 2, "distances_Å": {"Ir–Cl": 2.146}, "Hirshfeld_charge_e": 0.11, "Hirshfeld_spin": 0.39}, {"part": "Br", "count": 1, "distances_Å": {"Ir–Br": 2.236}, "Hirshfeld_charge_e": 0.31, "Hirshfeld_spin": 0.49}], "angles_degrees": {"Br–Ir–Cl": [105], "Cl–Ir–Cl": [149]}, "zero_point_energy_eV": 0.097, "harmonic_wavenumbers_cm⁻¹": "77 99 114 336 457 476", "atoms_Å": "Ir 0.000 0.000 0.000; Cl 1.986 -0.259 0.771; Cl -1.764 1.209 -0.182; Br -0.437 -1.863 -1.157"}}, {"species": "IrCl2Br⁻", "spin": "doublet", "⟨S²⟩_in_ωB97M-V": 0.76, "spins_relaxed": ["doublet", "quartet"], "electronic_energies_of_other_low_spins_over_this_one_eV": {"quartet": {"ωB97M-V": 0.13, "PBE0-D3(BJ)": 0.11, "r²SCAN-D4": 0.09, "B2GP-PLYP-D3(BJ)": 0.21}}, "starts_relaxed": {"by the learned potential": 40, "by DFT": 17}, "in_ωB97X-D3(BJ)": {"parts": [{"part": "Ir", "count": 1, "Hirshfeld_charge_e": 0.0, "Hirshfeld_spin": 0.84}, {"part": "Cl", "count": 2, "distances_Å": {"Ir–Cl": 2.273}, "Hirshfeld_charge_e": -0.35, "Hirshfeld_spin": 0.09}, {"part": "Br", "count": 1, "distances_Å": {"Ir–Br": 2.372}, "Hirshfeld_charge_e": -0.3, "Hirshfeld_spin": -0.01}], "angles_degrees": {"Br–Ir–Cl": [95, 96], "Cl–Ir–Cl": [169]}, "zero_point_energy_eV": 0.077, "harmonic_wavenumbers_cm⁻¹": "70 81 127 275 344 347", "atoms_Å": "Ir 0.000 0.000 0.000; Cl 2.093 -0.634 0.619; Cl -2.006 0.998 -0.381; Br -0.450 -1.952 -1.271"}}], "notes_on_the_results": {"doubts": ["The methods disagree on the spin of IrCl2Br⁺: the doublet is lower in B2GP-PLYP-D3(BJ), by up to 0.04 eV. The relaxed IrCl2Br⁺ is taken as the quartet in every method.", "The quartet of IrCl2Br⁻ lies too close to its doublet to be sure of its spin.", "The triplet of IrClBr⁺ lies too close to its quintet to be sure of its spin."]}, "run_times": ["search over shapes, conformers and spins, with the learned potential OrbMol-v2, 2 runs (3 to 4 atoms): 10 to 19 s each on 4 vCPUs (AMD EPYC).", "ωB97X-D3(BJ) relaxations of a neutral species, with its vibrations, and its single points in four functionals and with spin–orbit coupling, and its ions at that structure, its Hartree–Fock orbitals and its dipole in small fields, in PySCF (4 atoms): 1,280 s on 8 vCPUs (AMD EPYC).", "CCSD(T) in a quadruple-zeta basis, in PySCF, 6 runs (4 atoms): 760 to 1,823 s each on 16 vCPUs (AMD EPYC, Intel Xeon).", "search over the ions' shapes, conformers and spins, with the learned potential OrbMol-v2, 3 runs (3 to 4 atoms): 23 to 29 s each on 4 vCPUs (AMD EPYC).", "ωB97X-D3(BJ) relaxations of a cation, with its vibrations, and its single points in four functionals and with spin–orbit coupling, in PySCF (4 atoms): 1,220 s on 8 vCPUs (AMD EPYC).", "ωB97X-D3(BJ) relaxations of an anion, with its vibrations, and its single points in four functionals and with spin–orbit coupling, in PySCF (4 atoms): 1,691 s on 8 vCPUs (AMD EPYC).", "ωB97X-D3(BJ) relaxations of a neutral species, with its vibrations, and its single points in four functionals and with spin–orbit coupling, and its ions at that structure, its Hartree–Fock orbitals and its dipole in small fields, in PySCF, 4 runs (1 to 3 atoms): 18 to 1,085 s each on 4 vCPUs (AMD EPYC).", "CCSD(T) in a quadruple-zeta basis, in PySCF, 12 runs (3 atoms): 242 to 863 s each on 8 vCPUs (AMD EPYC, Intel Xeon).", "ωB97X-D3(BJ) relaxations of a cation, with its vibrations, and its single points in four functionals and with spin–orbit coupling, in PySCF, 4 runs (1 to 3 atoms): 14 to 1,028 s each on 4 vCPUs (AMD EPYC, Intel Xeon).", "ωB97X-D3(BJ) relaxations of an anion, with its vibrations, and its single points in four functionals and with spin–orbit coupling, in PySCF, 4 runs (1 to 3 atoms): 13 to 1,134 s each on 4 vCPUs (AMD EPYC).", "CCSD(T) in a quadruple-zeta basis, in PySCF, 6 runs (1 atoms): 6 to 16 s each on 4 vCPUs (AMD EPYC)."]}